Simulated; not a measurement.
{"formula": "Fe4Rh", "space_group": "I4/mmm", "property": "orbital make-up of the electronic states", "method": {"name": "r²SCAN, with Löwdin's projections of the states", "program": "our DFT code", "known_error": "In our tests on 61 crystals, our DFT code and VASP agreed within 0.05 eV on a centre and 1 point on a share nine times in ten, but another choice of orbitals often changes a share by 10 to 60% of itself, and typically moves a centre by 0.1 eV, or by 0.3 for an early metal's d and 0.7 for a metal's p."}, "notes": ["Our DFT code projects the states on free atoms' orbitals, made orthogonal by Löwdin's method, and our own script averages over energy, so counts and shares are approximate.", "A shell's centre is the mean energy of the middle 80% of its filled states, over all its element's atoms, and its marks are the means around their 10% and 90% points. Its count includes its share of the bonds, so a formally empty shell has one too.", "Energies are from the Fermi level, and states are counted down to −12 eV. A shell may have gaps between its marks, so its centre is a mean and needn't be a level. Weight in a distant band can pull a mark far out, and the centre too.", "Densities of states are of both spins, and are converged to about 5%, except beside narrow peaks and in dips. Those at the Fermi level are averaged over about 0.1 eV, so beside a steep edge they take in its tail.", "The rest of the states lies in shells that aren't named, such as most elements' outer s, or in no orbital, as between the atoms. Most metals' empty p shells aren't projected on, so their neighbours' counts and shares take in part of that weight.", "The remaining notes are on the crystal's structure and ground state.", "r²SCAN can give a metal moments that are too large, or that the real one lacks, and can choose the wrong order."], "caution": "The crystal's structure or ground state is in some doubt; see the notes after the results.", "values": {"filled_shells": {"Fe 3d": {"electrons_per_atom": 6.7, "centre_eV": -2.69, "lower_mark_eV": -4.8, "upper_mark_eV": -0.8}, "Rh 4d": {"electrons_per_atom": 8.4, "centre_eV": -2.98, "lower_mark_eV": -5.2, "upper_mark_eV": -1.1}}, "states_at_the_fermi_level_per_eV_per_atom": 0.39, "mean_states_per_eV_per_atom_in_ranges_from_the_fermi_level": {"−1.5 to 0 eV": 1.17, "−0.3 to 0 eV": 0.51, "0 to 0.3 eV": 0.35, "0 to 1.5 eV": 0.63}, "shares_at_the_fermi_level_percent": {"Fe 3d": 74, "Rh 4d": 8, "the rest": 18}, "states_at_the_fermi_level_per_eV_per_atom_of_its_element": {"Fe 3d": 0.36, "Rh 4d": 0.15}}, "structure": {"cell": {"a": 2.909, "c": 14.676}, "sites": [["Fe", "4e", 0, 0, 0.2022], ["Fe", "4e", 0, 0, 0.3953], ["Rh", "2a", 0, 0, 0]], "relaxed_in": "r²SCAN", "starting_structure": "a calculated one from the Alexandria database"}, "ground_state": {"method": "r²SCAN", "program": "our DFT code", "energy_above_hull_meV_per_atom": 0, "magnetic_order": "ferromagnetic"}, "notes_on_the_results": {"notes": ["Within 1.5 eV of the Fermi level the density of states, per eV and atom and averaged over about 0.1 eV, is highest (1.68) at −1.25 eV. It stays above half of that from −2.83 to −0.48 eV, which reaches beyond those 1.5 eV. Within 1.5 eV of the Fermi level it is lowest (0.30) at +0.35 eV.", "The remaining notes are on the crystal's structure and ground state.", "The ground state leaves out spin–orbit coupling, which is strong on Rh, and can change or remove the moments, and with them the order and any gap."]}, "run_times": {"this_property": ["Our DFT code, r²SCAN single point with density of states (5 atoms, 12×12×12 k-mesh, 23×23×23 k-mesh for the density of states, spin-polarised): 40 s on 16 vCPUs (AMD EPYC)."]}}